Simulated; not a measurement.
{"formula": "MgNi4Ga8", "space_group": "I4/mmm", "property": "electric field gradients and quadrupole couplings", "method": {"name": "r²SCAN", "program": "our DFT code", "known_error": "In our tests on 74 crystals, 83 quadrupole couplings of various elements lay typically 10% from the measured ones, and within 25% four times in five, though small ones can be far off."}, "notes": ["The gradients are for atoms at rest. Vzz is the tensor's principal value of largest size. A coupling is the size of eQVzz/h, for the isotope's tabulated quadrupole moment Q (Stone, IAEA, INDC(NDS)-0833, 2021). A site's number counts its element's sites in the structure's order.", "The gradient at Ni is less sure than the known error says. In our repeats of gradients over 0.3 × 10²¹ V/m² that passed our other checks, our DFT code's and VASP's sizes differed by over a quarter at 17 of 48 sites of Ni and 12 of 44 of Ir, against 4% of all others."], "caution": "Some of these results are doubtful; see the notes after them.", "structure": {"cell": {"a": 8.381, "c": 5.155}, "sites": [["Mg", "2a", 0, 0, 0], ["Ni", "8f", 0.25, 0.25, 0.25], ["Ga", "8i", 0.337, 0, 0], ["Ga", "8j", 0.2755, 0.5, 0]], "relaxed_in": "r²SCAN", "starting_structure": "a guess, made by putting other elements into a known structure and scaling its cell"}, "values": {"sites": {"Mg": {"Vzz_1e21_V_per_m2": 0.73, "asymmetry": 0.0, "isotope": "25Mg", "quadrupole_coupling_size_MHz": 3.49, "highest_NQR_line_MHz": 1.05}, "Ni": {"Vzz_1e21_V_per_m2": -2.52, "asymmetry": 0.17, "isotope": "61Ni", "quadrupole_coupling_size_MHz": 9.88, "highest_NQR_line_MHz": 4.96}, "Ga1": {"Vzz_1e21_V_per_m2": 5.3, "asymmetry": 0.73, "Vzz_axis": "along c", "isotope": "69Ga", "quadrupole_coupling_size_MHz": 21.9, "highest_NQR_line_MHz": 11.9}, "Ga2": {"Vzz_1e21_V_per_m2": 6.86, "asymmetry": 0.95, "Vzz_axis": "at right angles to c", "isotope": "69Ga", "quadrupole_coupling_size_MHz": 28.4, "highest_NQR_line_MHz": 16.2}}}, "ground_state": {"method": "r²SCAN", "program": "our DFT code", "energy_above_hull_meV_per_atom": 90, "magnetic_order": "none"}, "notes_on_the_results": {"notes": ["By Löwdin's projections, Ga1's p orbital along the axis of Vzz holds 0.67 electrons, and the two across it 0.84 each on average; Ga2's p orbital along the axis of Vzz holds 0.70 electrons, and the two across it 0.86 each on average. These counts move charge from anions to cations, so they compare only between sites with like neighbours, and to about 0.03 electron. In our tests an imbalance of under 0.2 electron followed the gradient poorly.", "At Mg and Ni, a coarser mesh of k-points may change the gradient by up to a quarter, or by 0.04 × 10²¹ V/m² where it is small.", "Where the asymmetry is near 1, Vzz's sign and axis say little."]}, "run_times": {"this_property": ["Our DFT code, r²SCAN single point with electric field gradients (13 atoms, 1,215 k-points): 16 s on 16 vCPUs (AMD EPYC).", "Our DFT code, r²SCAN single point with electric field gradients (13 atoms, 500 k-points): 21 s on 4 vCPUs (AMD EPYC).", "Our DFT code, r²SCAN single point (13 atoms, 500 k-points): 37 s on 4 vCPUs (AMD EPYC).", "Together these used 8.1 vCPU-minutes."]}}